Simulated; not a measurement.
{"formula": "LaNiPdAl", "space_group": "P-3m1", "property": "plasma frequency and Fermi velocity", "method": {"name": "r²SCAN", "program": "The DFT code and BoltzTraP2 26.3.1", "known_error": "In our tests on 28 metals, its plasma frequencies missed the measured ones by 13% in the median and were mostly too high, most of all in the magnets Fe and FeSn, at 1.7 and 2.6 times the measured."}, "notes": ["BoltzTraP2 interpolated the bands from 1087 irreducible k-points. The sums over the Fermi surface are at 300 K, without spin–orbit coupling. The plasma frequency is Drude's, unscreened. All electrons are taken to have one mean free path λ, which isn't calculated. Correlations that make electrons heavier are left out."], "values": {"plasma_frequency_eV": 4.34, "rms_fermi_velocity_1e5_m_per_s": 5.11, "resistivity_times_mean_free_path_1e-16_ohm_m2": 14.0, "lowest_plasma_frequency_eV": 3.28, "highest_plasma_frequency_eV": 4.79, "resistivity_times_mean_free_path_along_best_axis_1e-16_ohm_m2": 11.9, "resistivity_times_mean_free_path_along_worst_axis_1e-16_ohm_m2": 21.4}, "structure": {"cell": {"a": 4.297, "c": 9.858}, "sites": [["La", "2d", "1/3", "2/3", 0.2372], ["Ni", "2d", "1/3", "2/3", 0.9596], ["Pd", "2d", "1/3", "2/3", 0.5662], ["Al", "1a", 0, 0, 0], ["Al", "1b", 0, 0, 0.5]], "relaxed_in": "r²SCAN", "starting_structure": "a calculated one from the Open Quantum Materials Database"}, "ground_state": {"method": "r²SCAN", "program": "dft", "energy_above_hull_meV_per_atom": 71, "magnetic_order": "none"}, "notes_on_the_results": {"notes": ["The plasma frequency is 4.79 eV in the ab plane and 3.28 along c, with a root mean square of 4.34. On their own k-mesh, these sums have 0.55 states per eV and atom at the Fermi level.", "The resistivity times λ is 11.9 × 10⁻¹⁶ Ω m² in the ab plane and 21.4 along c, with a harmonic mean of 14.0."]}, "run_times": {"this_property": ["r²SCAN single point with band energies (8 atoms, 324 k-points, bands at 68 k-points): 18 s on 4 vCPUs (AMD EPYC).", "r²SCAN single point with band energies, 6 runs (8 atoms, 324 k-points): from 9 s (bands at 165 k-points) to 21 s (bands at 1,087 k-points) on 16 vCPUs (AMD EPYC), summing to 81 s.", "BoltzTraP2, band interpolation and Boltzmann transport, 4 runs (8 atoms, 6 bands): from 5 s (68 irreducible k-points) to 10 s (1,087 irreducible k-points) on 4 vCPUs (Intel Xeon), summing to 26 s.", "Together these used 25 vCPU-minutes."]}}